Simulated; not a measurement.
{"film": "amorphous In–Ga–Zn oxide (In:Ga:Zn = 10:1:1)", "defect": "one added H", "method": "Plane-wave PAW DFT in VASP 6.6.1, with the potentials In_d, Ga_d_GW, Zn, O and H, at 450 eV, in a periodic amorphous cell of about 72 metal atoms, made self-consistent at the one k-point (¼, ¼, ¼). Each run begins with a rough one in PBEsol, which in a charged cell gives a BRMIX warning, as it starts from neutral atoms. Every run is a single point at a structure that r²SCAN relaxed in our DFT code, in a cell that a learned potential had quenched. A defect's structure is a minimum from a search about one site. It needn't be the lowest there, nor its charge the stable one. The cell has one defect for about 100 O, and a uniform background cancels any charge. Its O are matched to the perfect film's by the least movement, which also names any vacant site, and a distance from the defect is from the nearest of that site and its H. r²SCAN and LAK are meta-GGAs, and HSE06 is a screened hybrid. A quadrupole coupling, as NMR sees it, is C_Q = eQV_zz/h, where V_zz is the largest principal value in size of the electric field gradient at the nucleus, with the atoms at rest and no spin. η is that tensor's asymmetry, from 0 to 1, and near 1 the sign of C_Q means little. Q is 2.85783 for ²H, −25.58 for ¹⁷O, 772 for ¹¹⁵In, 107 for ⁷¹Ga and 122 for ⁶⁷Zn, in mb (Pyykkö, Mol. Phys. 116, 1328, 2018), the last good to 8%. The cores are frozen, so their polarisation is left out. The atoms described are any H, any hydroxyl's O, the nearest metal to any H on metal and, where electrons are trapped, the nearby metal or pair of metals whose spheres gain most s electrons in r²SCAN. Beside an H, those must also match the metals that hold the electrons in our DFT code. If that leaves no O or no metal, the most changed one is added, which is that within 4 Å whose 1s level the defect moves most, up or down. In, Ga and Zn count as bonded to O within 2.65, 2.35 and 2.5 Å, and to H within 2.45, 2.2 and 2.25, and H to O within 1.3.", "film's_making": "The film is modelled by 7 cubic, periodic and stoichiometric cells of 177 atoms, with no surface and no hydrogen of their own. A learned potential cooled each from a melt, at 30 K/ps from 1,900 to 700 K, at no pressure. Most compositions were cooled more slowly, but those like this one then tend to crystallise. 1 more of this film's cells was dropped for beginning to crystallise. r²SCAN relaxed the cells to zero pressure, though a cube keeps a shear stress of about 1 GPa, and aged them: it put a vacancy (neutral, and +2) or a proton at each O, or a hydride beside each metal atom, relaxed, undid that and relaxed again, and kept any form that was over 0.04 eV lower with no O–O or metal–metal bond. A wider search can still find lower ones. A sputtered or ALD film isn't made so, and its structure may differ.", "known_errors": "Against PySCF's r²SCAN with all electrons in 11 small molecules, the gradients at In, Ga and Zn were on average 10 to 12% too small with the usual potentials, and 2 to 4% with semicore ones, which free the next s and p shells. With either they were about 4% too small at O, and 3% too large at H. In four cells of amorphous InGaZnO₄, semicore potentials raised In's by 10%, Ga's by 9% and Zn's by 4%. No value here is corrected for that. In five defects' cells with the usual potentials, a cutoff of 600 eV or four k-points moved an element's in r²SCAN by under 1% on average. No larger cell was tried, and no second code has repeated a film.", "lab_check": "Against seven measured couplings of Zn, Ga and O in crystalline oxides and hydroxides, r²SCAN's median miss was 20%, which misses our bar of 15%, LAK's 20% and HSE06's 18%. r²SCAN's were 20 to 26% too small at three Ga, 43% at the one Zn, and up to 17% too large at three O. With semicore potentials, which we tried afterwards, its median miss was 18%. We found none at In or H, or in a film.", "series": "Quadrupole couplings: added H atoms in amorphous In–Ga–Zn oxide (In:Ga:Zn = 10:1:1)", "cell": {"name": "cell 5, site 78", "atoms_with_no_defect": "In60 Ga6 Zn6 O105", "side_Å": 13.35, "film's_density_g/cm³": 6.57}, "charge": "−1", "hydrogen_is": "a hydroxyl", "atoms_within_4_Å_of_the_defect_or_described_below,_by_their_numbers_in_this_cell,_xyz_in_Å": "H 177: 0.00 0.00 0.00; O 119: 0.21 0.94 -0.15; O 163: -0.66 -1.55 0.94; In 54: -1.56 1.90 0.66; In 37: 2.38 0.95 0.76; In 53: 1.27 -1.51 1.92; Ga 61: 1.40 1.39 -2.04; O 115: 2.54 -0.09 -1.31; Ga 65: -0.79 -2.70 -0.48; O 107: -2.52 1.01 -1.30; O 168: -2.16 -1.74 -1.41; O 138: 0.51 0.08 -3.13; In 51: -1.50 -0.06 -2.80; O 78: 0.65 -2.79 -1.62; O 175: -3.08 0.53 1.37; O 135: 0.06 2.62 -2.35; O 151: -0.86 2.35 2.62; O 139: 2.72 -2.33 0.62; In 39: -2.56 -1.45 2.15; O 75: 2.59 2.48 -0.85; In 34: 1.94 -1.48 -2.81; O 120: -1.21 -0.56 3.52; O 114: -0.85 3.79 0.29; In 25: 0.26 1.11 3.73; In 41: -3.92 -0.47 -0.46", "about_this_form": ["In r²SCAN this form's highest filled level lies over the conduction edge or within 0.3 eV of it, so in a larger cell the band may take its electrons.", "Its H is bonded as at charge +1, and metals nearby trap the two further electrons. Except in Ga-rich films with no In, such forms nearly always lie over their site's form at +1 in HSE06, even with the Fermi level at the conduction edge."], "nuclei": [{"nucleus": "²H of atom 177", "is": "a hydroxyl's H", "neighbours_(and_how_many_O_each_metal_has)": "nearest O at 0.979 and 1.93 Å; its O has In at 2.17 Å (6 O), Ga at 2.28 Å (6 O), In at 2.35 Å (5 O)", "C_Q_MHz": {"r²SCAN": 0.253, "LAK": 0.253, "HSE06": 0.255}, "η": {"r²SCAN": 0.04, "LAK": 0.04, "HSE06": 0.04}}, {"nucleus": "¹⁷O of atom 119", "is": "a hydroxyl's O", "neighbours_(and_how_many_O_each_metal_has)": "In at 2.17 Å (6 O), Ga at 2.28 Å (6 O), In at 2.35 Å (5 O); H at 0.979 Å", "from_the_defect_Å": 0.98, "in_the_perfect_film": "In at 2.08 Å (5 O), In at 2.22 Å (5 O), In at 2.25 Å (5 O), In at 2.36 Å (6 O)", "moved_from_there_Å": 1.63, "in_the_perfect_film_in_r²SCAN": {"C_Q_MHz": 3.44, "η": 0.79}, "C_Q_MHz": {"r²SCAN": -5.36, "LAK": -5.77, "HSE06": -5.39}, "η": {"r²SCAN": 0.76, "LAK": 0.68, "HSE06": 0.86}}, {"nucleus": "¹¹⁵In of atom 37", "is": "a metal with a share of the trapped electrons", "neighbours": "O at 2.14, 2.24, 2.24, 2.32 and 2.35 Å; nearest metal In at 2.93 Å", "from_the_defect_Å": 2.67, "in_the_perfect_film": "O at 2.08, 2.11, 2.13, 2.18 and 2.19 Å; nearest metal Ga at 3.08 Å", "moved_from_there_Å": 0.27, "s_electrons_gained_in_r²SCAN": 0.11, "in_the_perfect_film_in_r²SCAN": {"C_Q_MHz": 230, "η": 0.56}, "C_Q_MHz": {"r²SCAN": -179, "LAK": -198, "HSE06": -199}, "η": {"r²SCAN": 0.56, "LAK": 0.52, "HSE06": 0.54}}, {"nucleus": "¹¹⁵In of atom 53", "is": "a metal with a share of the trapped electrons", "neighbours": "O at 2.11, 2.15, 2.17 and 2.23 Å; nearest metal In at 2.93 Å", "from_the_defect_Å": 2.76, "in_the_perfect_film": "O at 2.07, 2.07, 2.14, 2.20 and 2.22 Å; nearest metal In at 3.19 Å", "moved_from_there_Å": 0.35, "s_electrons_gained_in_r²SCAN": 0.09, "in_the_perfect_film_in_r²SCAN": {"C_Q_MHz": 171, "η": 0.74}, "C_Q_MHz": {"r²SCAN": -153, "LAK": -161, "HSE06": -161}, "η": {"r²SCAN": 0.79, "LAK": 0.79, "HSE06": 0.82}}], "other_atoms_within_4_Å": {"columns": "the atom (and its neighbours), its distance from the defect in Å, C_Q in MHz in the perfect film in r²SCAN, the same here in r²SCAN, LAK and HSE06, and η here in r²SCAN", "rows": ["O 163 (In2Ga) 1.93 5.14 4.38 4.09 4.55 0.24", "In 54 (6 O, was 5 O) 2.55 234 -210 -210 -220 0.72", "Ga 61 (6 O, was 5 O) 2.84 -17.0 19.1 19.4 19.4 0.54", "O 115 (In3Ga) 2.85 4.88 4.82 4.44 5.14 0.25", "Ga 65 (4 O) 2.86 19.1 16.2 16.2 16.8 0.51", "O 107 (In4) 3.01 2.75 -3.07 -2.90 -3.22 0.50", "O 168 (In3Ga) 3.11 -1.61 -1.98 -1.86 -2.07 0.63", "O 138 (In2Ga) 3.17 -4.18 -4.24 -4.02 -4.45 0.49", "In 51 (5 O) 3.18 198 -218 -216 -233 0.83", "O 78 (In2GaZn) 3.29 -3.60 -3.34 -3.16 -3.48 0.33", "O 175 (In4) 3.42 2.95 2.65 2.54 2.71 0.66", "O 135 (In2Ga) 3.52 4.11 4.92 4.54 5.19 0.55", "O 151 (In3) 3.62 5.03 5.82 5.38 6.06 0.41", "O 139 (In3Zn, was In3) 3.63 5.12 3.78 3.51 4.02 0.79", "In 39 (6 O) 3.64 110 -99 -98 -104 0.15", "O 75 (In3Ga) 3.68 3.07 3.10 2.86 3.32 0.76", "In 34 (6 O) 3.72 132 141 139 149 0.88", "O 120 (In4) 3.76 -0.97 -1.24 -1.16 -1.30 0.71", "O 114 (In3) 3.89 4.83 4.04 3.64 4.30 0.47", "In 25 (5 O, was 6 O) 3.90 -312 -304 -303 -325 0.49", "In 41 (6 O) 3.97 -172 -196 -195 -207 0.25"]}, "run_times": ["r²SCAN ground state, with core levels and field gradients, in VASP, 2 runs (177 to 178 atoms): 629 to 831 s each on 16 vCPUs (AMD EPYC).", "LAK ground state, with core levels and field gradients, in VASP (178 atoms): 1,062 s on 16 vCPUs (Intel Xeon).", "HSE06 ground state, with core levels and field gradients, in VASP (178 atoms): 3,707 s on 16 vCPUs (AMD EPYC)."]}